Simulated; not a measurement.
{"formula": "Ba4NpZr3O12", "space_group": "Im-3m", "property": "Bader charges", "method": {"name": "r²SCAN+U (U = 1 eV on Np), with Bader's analysis of the density", "program": "our DFT code", "known_error": "In our tests on over 100 crystals, our DFT code's and VASP's mean charges of an element differed by 0.01 e in the median, and by about 0.3 e at most, in perchlorates, where our DFT code's match a calculation with all the electrons."}, "notes": ["A Bader charge is not an oxidation state: in a salt it's usually smaller, and in an alloy it also counts how the atoms share the space.", "Our own script averages the atoms' charges, and gives any maximum of the density on a bond between two like atoms of a non-metal or metalloid to those atoms.", "The values leave out spin–orbit coupling.", "The remaining notes are on the crystal's structure and ground state.", "The ground state's moments on neptunium are the spins alone, without the orbital moments that spin–orbit coupling brings. The real moments on neptunium, and their order, may be quite different, or they may vanish.", "With spin–orbit coupling a gap in r²SCAN+U is usually too narrow, so it needn't be nearer the real one than the gap without.", "r²SCAN+U can choose the wrong magnetic order, or give one to a crystal that really has none."], "caution": "The crystal's structure or ground state is in some doubt; see the notes after the results.", "values": {"mean_charges_e": {"Ba": 1.58, "Np": 2.46, "Zr": 2.64, "O": -1.39}, "mean_basin_volumes_Å3": {"Ba": 23.3, "Np": 15.3, "Zr": 10.0, "O": 14.3}}, "structure": {"cell": {"a": 8.529}, "sites": [["Ba", "8c", 0.25, 0.25, 0.25], ["Np", "2a", 0, 0, 0], ["Zr", "6b", 0, 0.5, 0.5], ["O", "12d", 0.25, 0, 0.5], ["O", "12e", 0.2581, 0, 0]], "relaxed_in": "r²SCAN+U (U = 1 eV on Np)", "starting_structure": "a calculated one from the Alexandria database"}, "ground_state": {"method": "r²SCAN+U", "program": "our DFT code", "energy_above_hull_meV_per_atom": 22, "magnetic_order": "antiferromagnetic"}, "notes_on_the_results": {"notes": ["The remaining notes are on the crystal's structure and ground state.", "The spins lie 7.4 Å or more apart and hardly couple, so they would be paramagnetic at all but the lowest temperatures.", "The ground state's band edges weren't searched for again with spin–orbit coupling, so its gap with that may be too wide."]}, "run_times": {"this_property": ["Our DFT code, r²SCAN+U single point with Bader charges (40 atoms, 108 k-points, spin-polarised): 95 s on 16 vCPUs (Intel Xeon)."]}}